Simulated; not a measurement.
{"subject": "Segregation of Cl to the coherent interface of Rh(111) with Ru(0001)", "series": ["Guests at the coherent interface of Rh(111) with Ru(0001), in which the guest changes", "Cl at the interfaces of Rh (fcc), in which the other material or the faces that meet changes"], "method": "Plane-wave PAW r²SCAN, at a cutoff of 450 eV, with no spin–orbit coupling, zero-point energy or entropy. The periodic cell has 132 sites and one guest for every 0.75 nm² of the interface, 9.3 Å from its images. Its size is fixed, and its second interface, whose atoms are held, is 15.4 Å away across the Rh. The learned potential PET-MAD proposed forms at the interface from 35 starts. r²SCAN relaxed 3 of those forms, mostly the likeliest to be lowest. The perfect crystal, in a cell of 108 sites, was searched likewise. The starts had the guest both on sites and in holes, and an atom that it replaces goes to the perfect crystal. A guest beside a vacancy wasn't tried, and a large one may lie lower there. Nor was it tried on the sites of the Ru or inside that, where it may lie lower. Relaxations ran to 0.015 eV/Å, looser than the program's default, on 6 k-points with a Gaussian smearing of 0.25 eV. Each energy is a single point on 33 k-points, at a smearing of 0.15 eV, with a search for lower electronic states, extrapolated to no smearing. In those the program solves a few k-points and interpolates to the rest, which isn't its default, and the search's trials take a coarser mesh. The other cells' meshes are about as dense. The other methods are such single points on r²SCAN's lowest structures, scaled to their own volume of Rh: PBEsol (390 eV, lengths × 0.9943) and RPBE (390 eV, lengths × 1.0142). Neighbours are an element's atoms up to 1.25 times as far as its nearest. A segregation energy is a form's energy less that of the guest's lowest form in the perfect crystal, so a negative one means that the interface binds it. Whether the guest would dissolve or precipitate isn't tested.", "known_errors": "In our tests on 6 cases at interfaces, twice the area moved the lowest segregation energy by 0.04 eV on average (8% of the mean size, and at most 0.11 eV), and the change in the work of separation by 0.07 eV on average (8% of the mean size, and at most 0.18 eV). Harder searches on other potentials found a form over 0.05 eV lower, in the bulk or at the interface, in none of 20 random cases, and on the faces in 4 of 20. None of those tests had a compound wire or SiO2. ", "lab_check": "Too few measurements could be compared to pass or fail our segregation energies at interfaces. Against the only one, a loosely measured enthalpy at Al's interface with Al₂O₃, r²SCAN bound the guest too weakly, by 57% of the measured size.", "clean_interface": {"method": "r²SCAN", "surface_cells_of_wire_and_partner": [1, 1], "angle_between_their_shortest_lattice_vectors_deg": 0.0, "wire_strain_percent": 0, "partner_principal_strains_percent": [-0.6, -0.6], "wire_thickness_A": 15.4, "partner_thickness_A": 8.5, "wire_atoms_in_a_full_layer": 12, "wire_atoms_added_at_the_interface": 0, "wires_outer_layers": [{"atoms": 12, "spacing_from_the_partners_first_layer_A": 2.16}], "pairs_across_the_interface": {"Rh-Ru": {"shortest_A": 2.66, "within_3.46_A": {"pairs_per_nm2": 48.0, "mean_A": 2.66}}}, "work_of_separation_J_m2": 5.1, "work_of_parting_one_layer_within_the_wire_J_m2": 4.34, "found_by": "learned potentials' searches over translations and the number of the wire's atoms, with the lowest forms relaxed in r²SCAN. The orientation and termination were chosen, and the interface was kept sharp."}, "in_the_perfect_crystal": [{"form": "in place of Rh", "r²SCAN": {"site_without_the_guest": {"neighbours": "12 Rh at a mean 2.69 Å", "Voronoi_volume_A3": 13.7}, "guest_off_that_site_A": 0.48, "guest_to_neighbours_A": {"Rh": [2.37, 2.37, 2.41, 2.74, 2.74, 2.78, 2.78, 2.82, 2.82]}, "guest_Voronoi_volume_A3": 14.3, "largest_move_of_the_host_A": 0.08, "guest_Bader_charge_e": -0.4}}], "at_the_interface": [{"form": "in place of Rh, 3.3 Å from the plane", "such_places_per_nm2": 15.99, "r²SCAN": {"site_without_the_guest": {"neighbours": "12 Rh at a mean 2.70 Å", "Voronoi_volume_A3": 13.8}, "guest_off_that_site_A": 0.48, "guest_to_neighbours_A": {"Rh": [2.37, 2.38, 2.55, 2.57, 2.65, 2.76, 2.78, 2.94]}, "guest_Voronoi_volume_A3": 14.4, "largest_move_of_the_host_A": 0.07, "guest_Bader_charge_e": -0.42, "segregation_energy_eV": -0.14}}, {"form": "in place of Rh, 1.1 Å from the plane", "such_places_per_nm2": 15.99, "r²SCAN": {"site_without_the_guest": {"neighbours": "3 Ru at a mean 2.66 Å and 9 Rh at a mean 2.70 Å", "Voronoi_volume_A3": 13.7}, "guest_off_that_site_A": 0.49, "guest_to_neighbours_A": {"Ru": [2.34, 2.34, 2.34], "Rh": [2.78, 2.78, 2.79, 2.79, 2.79, 2.79, 3.16, 3.16, 3.16]}, "guest_Voronoi_volume_A3": 14.2, "largest_move_of_the_host_A": 0.06, "guest_Bader_charge_e": -0.44, "segregation_energy_eV": 0.26}}], "lowest_form": {"segregation_energy_eV": {"r²SCAN": -0.14, "PBEsol": -0.12, "RPBE": -0.14}, "agreement": "The methods agree on the sign. In r²SCAN, PBEsol and RPBE the interface binds the guest. They span 0.02 eV, or 14% of the largest."}, "cohesion": {"method": "The cell is parted between its two materials by 13 Å of vacuum, with a dipole correction, and relaxed. The change in the work of separation is the guest's energy on the faces less that in its lowest form at the interface (Rice and Wang's measure), so a positive one strengthens it and a negative one embrittles it. This is ideal brittle parting, with no plasticity, and it matters only as far as the guest gathers there. r²SCAN relaxed 5 of the potential's forms on the faces. The two materials stay joined at the cell's second interface.", "lab_check": "This sort missed its lab check, of the sign of a guest's effect on adhesion. With the guest in the lowest form that counted on either face, r²SCAN (in some cases r²SCAN+rVV10) had the right sign in 12 of 13 cases where it lowers a measured adhesion, and in 6 of 11 where it raises one (3 of 11 before we found values on oxides' faces unsound, and stopped counting them). With the guest kept on the wire's face those were 9 of 13 and 9 of 11. Most of the measurements are loose, and a bare face can be far more reactive than a real one.", "doubts": ["Some of these results are doubtful; see the notes after them."], "with_the_guest_on_the_face_of_the_wire": {"form": "added, 1.9 Å beyond the outermost plane of the face of Rh", "r²SCAN": {"guest_to_neighbours_A": {"Rh": [2.43, 2.43, 2.43]}, "largest_move_of_the_host_A": 0.07, "guest_Bader_charge_e": -0.42, "change_in_work_function_eV": -0.02, "segregation_energy_eV": -4.99}, "change_in_work_of_separation_eV_per_guest": {"r²SCAN": -4.84, "PBEsol": -4.78, "RPBE": -4.58}, "at_this_coverage": {"r²SCAN": {"J_m2": -1.03, "percent_of_the_clean_work": -20.3}}, "agreement": "The methods agree on the sign. In r²SCAN, PBEsol and RPBE it lowers the work of this parting, which isn't the easiest. They span 0.26 eV, or 5% of the largest."}, "with_the_guest_on_the_face_of_the_other_material": {"form": "added, 1.9 Å beyond the outermost plane of the face of Ru", "r²SCAN": {"guest_to_neighbours_A": {"Ru": [2.48, 2.48, 2.48]}, "largest_move_of_the_host_A": 0.04, "guest_Bader_charge_e": -0.49, "change_in_work_function_eV": -0.05, "segregation_energy_eV": -5.28}, "change_in_work_of_separation_eV_per_guest": {"r²SCAN": -5.13, "PBEsol": -5.08, "RPBE": -4.91}, "at_this_coverage": {"r²SCAN": {"J_m2": -1.1, "percent_of_the_clean_work": -21.5}}, "agreement": "The methods agree on the sign. In r²SCAN, PBEsol and RPBE it lowers the work of separation of the interface. They span 0.22 eV, or 4% of the largest."}, "notes_on_the_results": {"doubts": ["In r²SCAN, on the faces, the cell without the guest is magnetic, which may be an artefact.", "The clean Rh parts more easily within itself, so this isn't where the joint would break, and its own atoms may also gain by staying on the other face."]}}, "structure": {"about": "The lowest form at the interface, relaxed in r²SCAN, in Å, from the guest outwards. The interface is normal to z.", "cell": [[8.062, 4.654, 0.0], [-8.062, 4.654, 0.0], [1.344, -0.776, 23.932]], "atoms": "Cl 0.00 0.00 0.00; Rh -1.38 -1.92 -0.15; Rh 1.39 -1.92 -0.15; Rh -1.36 -0.33 2.14; Rh 1.38 -0.33 2.14; Rh 0.01 -1.10 -2.41; Rh -2.72 0.47 -0.17; Rh 2.73 0.47 -0.17; Rh 0.01 2.05 2.10; Rh -1.35 1.25 -2.38; Rh 1.37 1.25 -2.38; Rh -1.34 2.80 -0.16; Rh 1.36 2.80 -0.16; Rh 0.01 -2.66 2.09; Rh -2.67 -1.08 -2.35; Rh 2.69 -1.08 -2.35; Rh -2.66 2.00 2.07; Rh 2.68 2.00 2.07; Rh 0.01 -4.23 -0.16; Rh 0.01 3.54 -2.34; Rh -2.70 -2.66 2.09; Rh 2.71 -2.66 2.09; Rh -1.33 -3.43 -2.36; Rh 1.35 -3.43 -2.36; Ru 0.01 -1.10 4.27; Rh -4.02 -1.89 -0.16; Rh 4.04 -1.89 -0.16; Rh -4.03 -0.33 2.08; Rh 4.05 -0.33 2.08; Ru -1.34 1.24 4.26; Ru 1.36 1.24 4.26; Rh -1.34 -0.32 -4.55; Rh 1.35 -0.32 -4.55; Rh -4.03 1.24 -2.36; Rh 4.05 1.24 -2.36; Rh 0.01 2.01 -4.55; Ru -2.68 -1.10 4.24; Ru 2.70 -1.10 4.24; Rh 0.01 -2.65 -4.55; Rh -5.37 0.45 -0.15; Rh 5.39 0.45 -0.15; Ru 0.01 3.55 4.25; Ru -1.34 -3.42 4.25; Ru 1.35 -3.42 4.25; Rh -2.69 2.01 -4.56; Rh 2.70 2.01 -4.56; Rh -2.68 -2.64 -4.54; Rh 2.69 -2.64 -4.54; Rh -5.36 -1.09 -2.35; Rh 5.38 -1.09 -2.35; Ru -4.02 1.23 4.25; Ru 4.04 1.23 4.25; Rh -4.02 -0.31 -4.55; Rh 4.04 -0.31 -4.55; Ru -1.34 -0.32 6.37; Ru 1.35 -0.32 6.37; Ru 0.01 2.00 6.37; Rh 0.01 0.46 -6.74; Ru 0.01 -2.65 6.36; Ru -5.37 -1.10 4.25; Ru 5.38 -1.10 4.25; Rh -6.71 -0.32 2.08; Rh 6.73 -0.32 2.08; Rh -1.34 -1.87 -6.74; Rh 1.35 -1.87 -6.74; Ru -2.68 2.00 6.36; Ru 2.70 2.00 6.36; Rh -2.68 0.45 -6.74; Rh 2.69 0.45 -6.74; Ru -2.68 -2.65 6.37; Ru 2.70 -2.65 6.37; Rh -1.33 2.78 -6.74; Rh 1.35 2.78 -6.74; Ru -4.02 -0.32 6.36; Ru 4.04 -0.32 6.36; Rh 0.01 -4.20 -6.73; Rh -4.03 -1.87 -6.73; Rh 4.04 -1.87 -6.73; Rh -6.71 -0.32 -4.54; Rh 6.73 -0.32 -4.54; Ru 0.01 -1.10 8.50; Rh -5.37 0.45 -6.74; Rh 5.38 0.45 -6.74; Ru -1.34 1.23 8.50; Ru 1.35 1.23 8.50; Ru -2.68 -1.09 8.50; Ru 2.70 -1.10 8.50; Rh 0.01 -1.10 -8.93; Rh -1.34 1.23 -8.93; Rh 1.35 1.23 -8.93; Ru 0.01 3.56 8.50; Ru -6.71 -0.32 6.36; Ru -1.33 -3.42 8.50; Ru 1.35 -3.42 8.50; Ru 6.73 -0.32 6.36; Rh -2.68 -1.10 -8.93; Rh 2.70 -1.10 -8.93; Ru -4.02 1.23 8.50; Ru 4.04 1.23 8.50; Rh 0.01 3.56 -8.93; Rh -1.33 -3.42 -8.93; Rh -4.02 1.23 -8.93; Rh 4.04 1.23 -8.93; Rh -2.68 3.56 -8.93; Ru -5.37 -1.10 8.50; Ru 5.38 -1.09 8.50; Rh -5.37 -1.10 -8.93; Ru -1.34 -0.32 10.61; Ru 1.35 -0.32 10.61; Ru 0.01 2.01 10.61; Ru 0.01 -2.65 10.61; Ru -2.68 2.00 10.61; Ru 2.70 2.01 10.61; Rh -6.71 1.23 -8.93; Rh -1.34 -0.32 -11.15; Rh 1.35 -0.32 -11.15; Ru -2.68 -2.65 10.61; Ru 2.70 -2.65 10.61; Rh 0.01 2.00 -11.15; Ru -4.02 -0.32 10.61; Ru 4.04 -0.32 10.61; Rh 0.01 -2.65 -11.15; Rh -2.68 2.00 -11.15; Rh 2.70 2.00 -11.15; Rh -2.68 -2.65 -11.15; Rh -4.02 -0.32 -11.15; Rh 4.04 -0.32 -11.15; Rh -1.34 4.33 -11.15; Rh -5.37 2.01 -11.15; Ru -6.71 -0.32 10.61; Ru 6.73 -0.32 10.61; Rh -6.71 -0.32 -11.15"}, "run_times": ["relaxations with the learned potential PET-MAD, which propose the guest's sites, 3 runs (108 to 132 atoms): 101 to 159 s each on 16 vCPUs (AMD EPYC).", "r²SCAN relaxation, 9 runs (108 to 133 atoms): 100 to 661 s each on 8 vCPUs (AMD EPYC, Intel Xeon).", "r²SCAN single point, with a search for lower electronic states, in the DFT code, 2 runs (108 to 132 atoms): 33 to 122 s each on one H200.", "r²SCAN single point, with a search for lower electronic states, in the DFT code (108 atoms): 35 s on one H100.", "PBEsol stresses of the perfect crystal, for its lattice, in the DFT code (1 atoms): 6 s on 16 vCPUs (AMD EPYC).", "PBEsol single point, with a search for lower electronic states, in the DFT code, 4 runs (108 to 132 atoms): 20 to 40 s each on one H200.", "RPBE stresses of the perfect crystal, for its lattice, in the DFT code (1 atoms): 5 s on 16 vCPUs (AMD EPYC).", "RPBE single point, with a search for lower electronic states, in the DFT code (108 atoms): 22 s on one H100.", "RPBE single point, with a search for lower electronic states, in the DFT code, 3 runs (108 to 132 atoms): 19 to 48 s each on one H200.", "r²SCAN single point, with a search for lower electronic states, in the DFT code, 3 runs (132 atoms): 958 to 1,411 s each on 16 vCPUs (Intel Xeon).", "PBEsol single point, with a search for lower electronic states, in the DFT code (132 atoms): 737 s on 16 vCPUs (Intel Xeon).", "RPBE single point, with a search for lower electronic states, in the DFT code (132 atoms): 1,388 s on 16 vCPUs (Intel Xeon).", "r²SCAN relaxation (132 atoms): 20 s on one H200.", "r²SCAN relaxation, 6 runs (132 to 133 atoms): 386 to 997 s each on 16 vCPUs (AMD EPYC, AMD EPYC 9755, Intel Xeon).", "r²SCAN single point, with a search for lower electronic states, in the DFT code, 4 runs (132 to 133 atoms): 1,653 to 2,508 s each on 32 vCPUs (AMD EPYC, Intel Xeon).", "PBEsol single point, with a search for lower electronic states, in the DFT code, 3 runs (132 to 133 atoms): 507 to 1,599 s each on 32 vCPUs (AMD EPYC 9755, Intel Xeon).", "RPBE single point, with a search for lower electronic states, in the DFT code, 3 runs (132 to 133 atoms): 563 to 602 s each on 32 vCPUs (Intel Xeon)."]}